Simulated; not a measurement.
{"formula": "La4FeGa", "space_group": "P-1", "property": "magnetic ground state among collinear orders", "method": {"name": "r²SCAN", "program": "dft", "known_error": "On metals of V to Ni other than oxides and halides in our tests, it told rightly whether a magnet has a net moment or is an antiferromagnet in 82 of 96, made strong magnets' net moments 14% too large on average, and gave moments to 13 of 22 that have no magnetic order. Its competing phases and elements may have used any of our builds. Put on one zero, their energies agreed within 0.13 meV per atom in nine of ten, but about one magnetic run in fifty ended in another state."}, "notes": ["The moments are spins alone, and a site's is that within a sphere whose radius is about 0.4 of its atom's shortest bond.", "A label such as La4 counts that element's sites, in the structure's order.", "r²SCAN puts the magnetic metals Cr, Fe and Co too low in energy beside many of their compounds, so one that has been made can seem unstable, most of all where that element is among its competing phases.", "Plain r²SCAN's moments in the antiferromagnetic metals that we tested were about right where the measured ones are large, but 1 to 2 μB too high where those are about 2 μB or less. Plain r²SCAN also gives moments, small or large, to many metals that have no magnetic order."], "caution": "Some of these results are doubtful; see the notes after them.", "values": {"magnetic_order": "antiferromagnetic", "kind_of_order_is_decided_in_this_method": false, "net_moment_μB_per_formula_unit": 0.0, "site_moments_μB": {"La4": [0.12, -0.12], "La1": [0.17, -0.17], "La2": [0.13, -0.13], "La3": [0.21, -0.21], "Fe": [2.56, -2.56]}, "list_of_orders": [{"order": "the ground state's order (spins opposed in none of the Fe–Fe pairs at 2.48 Å, none at 3.79 Å, none at 7.85 Å and all at 8.16 Å)", "energy_meV_per_magnetic_atom": -7.8}, {"order": "parallel spins, with some smaller moments reversed", "energy_meV_per_magnetic_atom": 0}, {"order": "spins opposed in none of the Fe–Fe pairs at 2.48 Å, none at 3.79 Å, all at 7.85 Å and none at 8.16 Å", "energy_meV_per_magnetic_atom": 19.8}, {"order": "spins opposed in none of the Fe–Fe pairs at 2.48 Å, none at 3.79 Å, all at 7.85 Å and all at 8.16 Å", "energy_meV_per_magnetic_atom": 38}, {"order": "spins opposed in all of the Fe–Fe pairs at 2.48 Å, all at 3.79 Å, none at 7.85 Å and none at 8.16 Å", "energy_meV_per_magnetic_atom": 239}]}, "structure": {"cell": {"a": 6.274, "b": 7.999, "c": 8.162, "alpha": 112.33, "beta": 99.89, "gamma": 102.16}, "sites": [["La", "2i", 0.0216, 0.4239, 0.2517], ["La", "2i", 0.1274, 0.8899, 0.2431], ["La", "2i", 0.3934, 0.2951, 0.6241], ["La", "2i", 0.413, 0.1857, 0.0583], ["Fe", "2i", 0.3016, 0.4994, 0.997], ["Ga", "2i", 0.2533, 0.8701, 0.6184]], "relaxed_in": "r²SCAN", "starting_structure": "a calculated one from the Alexandria database"}, "ground_state": {"method": "r²SCAN", "program": "dft", "energy_above_hull_meV_per_atom": 111}, "notes_on_the_results": {"notes": ["By their coarse meshes of k-points, the list's energies can be several meV off.", "The crystal's relaxation began in space group C2/c with 12 atoms in the primitive cell, and didn't keep that symmetry.", "The magnetic order is undecided, since the lowest states are too close to rank with confidence. One of them has a net moment of 1.0 μB per formula unit, and the values are for another. Spins are parallel out to 8.11 Å, and opposed in all of the Fe–Fe pairs at 8.16 Å and in all at 8.35 Å. The spins form alternating (001) layers, 7.3 Å apart.", "This is the lowest state found from 32 collinear starts. The list's distances and energies, per Fe, are from rougher runs with fewer k-points, on one structure close to the final one. With the two compared states relaxed and with the full k-points, this state lies 3.2 meV per Fe below parallel spins. The list leaves out further states, from +44 up.", "Parallel spins gain 78 meV per Fe by a distortion that changes the crystal's symmetry, to which an opposed order led, and the comparison allows for that."]}}